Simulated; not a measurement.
{"formula": "LaCuO2", "space_group": "R-3m", "property": "barrier to an ion's migration", "of": {"ion": "Cu", "charge": 1, "mechanism": "interstitial", "path": "the easiest"}, "method": {"name": "HSE06 in a supercell, on paths from nudged elastic bands in the learned potential PET-MAD", "program": "The DFT code, with UPET 0.3.1 and ASE 3.30 for the paths", "known_error": "In our tests on 21 barriers of charged defects in insulators, nearly all of them vacancies, HSE06 missed the measured one by 0.16 eV on average and was too low in 17, where r²SCAN missed by 0.13 eV."}, "notes": ["The barrier is the least energy, above the lowest form of one isolated interstitial, at which the hops that were found join into an endless path. The energy to make the interstitial, its binding to other defects, and zero-point motion are left out.", "The supercell has 64 atoms and repeats every 10.5 Å, with the crystal's lattice held. The interstitial is made by adding Cu⁺, against a uniform background charge, so no polaron goes with it. The lattice is r²SCAN's, and HSE06's own could give another barrier. The potential has no notion of charge, so its own energies may be those of another charge.", "The potential's own figures and the hops' lengths come from structures that the learned potential PET-MAD relaxed and DFT didn't. The potential was trained on r²SCAN, and has no notion of charge.", "HSE06 samples the supercell's whole zone with one special k-point.", "The search follows a limited number of forms and hops, and can miss a lower path.", "Fixed settings of the search for hops, unless a run says otherwise: BFGS relaxes the defect's forms to 0.015 eV/Å or for 150 steps, whichever comes first. Each hop is first relaxed halfway along, in up to 5 of the roomiest ways past the atoms in between. Only hops that may bear on a barrier, and a few more, get a band, by one of those ways. Another way gets one only if its middle lies below that band's top, so a lower way can be missed. A band starts with 5 to 9 images between its ends, and has springs of 1 eV/Å² and the improved tangent. FIRE moves it to 0.3 eV/Å or for 25 steps, and then, with its top image climbing and looser limits for the others, to 0.04 eV/Å or for 80 steps. A band that passes a resting place is split there. A top image that hasn't settled is then moved on its own, by BFGS. A hop is given up if its ends relax to other places, if over 0.12 eV/Å is left on its top image, or if an atom jumps over 2.2 Å between images. In a larger cell BFGS relaxes each form and saddle to 0.01 eV/Å or for 110 steps, with a saddle kept from moving along its band. Any band still running 120 minutes into the search is stopped, and so is any relaxation at 180 minutes.", "Fixed settings of DFT's correction of a hop: it takes up to 10 quasi-Newton steps, which start from the potential's force constants and move no atom over 0.2 Å. They end once the next is predicted to change the energy by under 0.02 eV, or 0.06 after the last that is allowed, and that change is added. A saddle whose first forces reach 0.15 eV/Å (rms) is also tested by a step off it, if any step is left. HSE06 takes its own such steps after the semilocal functional's, from that one's geometry and force constants wherever it has settled the cell.", "The remaining notes are on the crystal's structure and ground state.", "r²SCAN binds monovalent Cu in oxides too weakly against divalent Cu and the metal, by about 0.1 eV for each Cu atom in our test against measurement. So it makes Cu₂O unstable against CuO and Cu, though the real one is stable.", "r²SCAN puts Cu's and Ag's filled d levels too high, so such a compound's gap is typically 0.8 to 1.5 eV too narrow, and can close."], "caution": "Some of these results are doubtful; see the notes after them.", "structure": {"cell": {"a": 3.853, "c": 16.889}, "sites": [["La", "3a", 0, 0, 0], ["Cu", "3b", 0, 0, 0.5], ["O", "6c", 0, 0, 0.3937]], "relaxed_in": "r²SCAN", "starting_structure": "a measured one from the Crystallography Open Database"}, "values": {"barrier_eV": 0.6, "path_crosses_the_crystal": "in the ab plane", "hops_calculated_in_DFT": [{"between": "form A and form A", "length_Å": 2.87, "saddle_above_the_lowest_form_eV": 0.6}, {"between": "form A and form B", "atoms_move_by_Å": [1.3, 1.23], "saddle_above_the_lowest_form_eV": 0.76}], "neighbours_of_the_moving_ion": {"at_the_limiting_saddle": "3 O at 2.44 to 2.52 Å, 1 La at 2.82 Å and 3 Cu at 2.34 Å", "nearest_other_atom_there": "O at 3.16 Å", "nearest_O_there_had_they_not_moved": "2.59 to 2.66 Å"}, "by_the_learned_potential_alone": {"barrier_without_size_correction_eV": 0.47, "energies_along_the_limiting_hop_without_size_correction_eV": [0.0, 0.22, 0.47, 0.44, 0.33, 0.15, 0.0], "limiting_hop_bows_by_Å": 0.9}}, "ground_state": {"method": "r²SCAN", "program": "dft", "energy_above_hull_meV_per_atom": 19, "magnetic_order": "none"}, "notes_on_the_results": {"notes": ["As the potential relaxes it in this supercell, without DFT, the interstitial can rest in several forms. Form A is at (0.67, 0.33, 0.11), with 3 O at 2.22 Å, 1 more O at 3.04 Å and 3 La at 3.09 Å. Form B, which is 0.55 eV higher, is a pair of Cu atoms 2.48 Å apart, in place of one on a site of Cu.", "The barrier isn't corrected for the strain between the defect and its periodic copies, which is often worth 0.1 eV. The potential's correction, from a cell of 256 atoms (16.9 Å), wasn't applied, since not every form and saddle could be followed into that cell.", "For comparison, r²SCAN by the DFT code puts the limiting saddle 0.52 eV above the same form of the interstitial, in the same supercell, where HSE06 has 0.60.", "On the interstitial as r²SCAN had relaxed it, HSE06 found forces of 0.15 eV/Å (rms), and took 1 step, which moved atoms by up to 0.07 Å. On the saddle as r²SCAN had relaxed it, HSE06 found forces of 0.14 eV/Å (rms), and took 1 step, which moved atoms by up to 0.07 Å.", "Of 31 candidate hops, the potential has a finished band for 21. With no correction for the cell's size, it has the limiting hop's top at 0.47 eV. The lowest hops that this calculation left to the potential are one from form A to form B, in which 2 atoms move together, by 2.15 and 1.25 Å, with its top at 0.65 eV; one from form B to form B, in which the interstitial only turns in place, 2 atoms moving by 1.25 and 1.23 Å, at 0.65 eV; one from form A to form A, in which 2 atoms move together, by 2.40 and 2.40 Å, at 0.86 eV. Those with no finished band include one from form A to form B, in which 2 atoms move, by 4.83 and 1.25 Å, whose roughly relaxed middle lies at 0.66 eV.", "In the supercell the potential has 0.47 eV for the saddle that limits its own easiest path, and on the same structures, with no atom moved, a second potential, PET-OMat, has 0.40 eV."]}, "run_times": {"this_property": ["HSE06 single point, 8 runs: from 6 s (4 atoms, 108 k-points) to 74 s (65 atoms, 1 k-point, charged cell) on 16 vCPUs (AMD EPYC), summing to 7.9 min.", "r²SCAN single point, 7 runs: from 5 s (4 atoms, 108 k-points) to 34 s (65 atoms, 1 k-point, charged cell) on 4 vCPUs (AMD EPYC), summing to 3.3 min.", "The learned potential PET-MAD, relaxations and nudged elastic bands for an interstitial's hops, then single points of the smaller cell in PET-OMat (65 atoms, at least 21 paths, minima and saddles relaxed again with 257 atoms): 89 min on 16 vCPUs (AMD EPYC).", "The learned potential PET-MAD, finite-difference Hessian to precondition DFT's steps, 3 runs (65 atoms): 58 to 76 s each on 4 vCPUs (AMD EPYC), summing to 3.5 min.", "Together these used 26 vCPU-hours."]}}